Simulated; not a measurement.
{"material": "Pm-3m NiAl(110) on P6/mmm LaGa₂(10-11)", "family": "joints between two conductors", "design": {"substrate": "LaGa2", "film": "NiAl", "fit": 1}, "method": "One abrupt interface between two stoichiometric slabs in vacuum, at 0 K, with the film strained to the substrate. Indices are on the axes of each space group's standard setting. Each crystal was relaxed beforehand in r²SCAN+rVV10 in VASP. The learned potential PET-MAD ranked its faces and endings, and with D3 chose the arrangement, and but for magnetic metals and some other magnets set the film's thinning and inner displacements and each slab's far face, which DFT holds as they are. r²SCAN+rVV10 in our DFT code (PAW, 480 eV, dipole correction) relaxed up to 6 Å on each side of the interface, and the same atoms of each slab alone, for up to three pairs of endings. The values are those of the pair with the highest work of separation less the cost of its two cuts, which is the potential's less what the bare slabs gain in DFT.", "check_against_measurements": {"summary": "The works were compared with published values for 30 pairs. The 6 pairs of solid elements, whose values rest on estimated surface energies, were 0.27 J/m² off (root mean square), but the 24 of a metal on a carbide, nitride or boride, mostly measured as liquid drops and then raised by 28% (the median by which the solid metals' calculated surface energies exceed their liquids' measured surface tensions), were 1.3 J/m² too high on average, and their differences hardly beat predicting none (1.15 against 1.26 J/m²). The work functions of 41 faces, nearly all of elements, were 0.31 eV off, and 0.11 eV too low on average. Works between other compounds, and the distance, are unchecked. About a fifth of the library was added after this comparison: most of its magnets, ordered alloys and semimetals, every crystal of over 24 atoms, and those with Pr, Nd or a noble gas.", "properties": {"work of separation": {"bar": "missed, with an error in a change of 1.18 J/m², against a bar of 0.45 and 1.44 for predicting no change", "least_change_taken_as_resolved": "1.45 J/m²"}, "contact potential": {"bar": "missed, with an error in a change of 0.41 eV, against a bar of 0.30 and 0.82 for predicting no change", "least_change_taken_as_resolved": "0.45 eV"}}}, "warnings": ["Nothing tests how far the two crystals would react in time, or whether this interface could be grown. Other faces, endings or oxygen contents can give very different values."], "substrate": {"formula": "LaGa2", "space_group": "P6/mmm", "lattice_lengths_A": [4.283, 4.283, 4.457], "face": "(10-11)", "cells_in_the_ending": 1, "outer_planes_before_relaxing": "Ga, La at 0.5 Å, Ga at 1.0 Å, Ga at 2.9 Å", "on_the_relaxed_bare_face": "each element's outermost atom lies at a depth of 0.0 Å for Ga and 0.3 Å for La", "bare_work_function_eV": 3.69}, "film": {"formula": "NiAl", "space_group": "Pm-3m", "lattice_lengths_A": [2.857, 2.857, 2.857], "face": "(110)", "cells_in_the_ending": 1, "outer_planes_before_relaxing": "NiAl, NiAl at 2.0 Å", "on_the_relaxed_bare_face": "each element's outermost atom lies at a depth of 0.0 Å for Al and 0.2 Å for Ni", "note": "The lattice lengths are the unstrained crystal's, and the bare levels the strained film's.", "bare_work_function_eV": 4.84}, "fit": "9 cells of NiAl(110) on 4 of LaGa₂(10-11), with [2-21] along [1-210], in 99.3 Å² and 168 atoms; the film is strained by −0.1% and −4.3% in the plane and +1.9% along its normal", "values": {"work_of_separation_J_per_m2": 2.25, "shortest_distance_across_A": 2.42, "contact_potential_eV": 1.15}, "standard_errors": {}, "definitions": {"work_of_separation_J_per_m2": "The energy to part the interface into two relaxed slabs, with the film still strained.", "shortest_distance_across_A": "The shortest distance between an atom of the substrate and one of the film.", "contact_potential_eV": "The film's work function less the substrate's, on the bare faces that join."}, "search": ["the learned potential PET-MAD, with D3's dispersion, relaxed 32 placings, and has a work of separation of 2.25 J/m² for this one", "LaGa₂ ends, before relaxing and in one cell of its face, in Ga, La at 0.5 Å, Ga at 1.0 Å, Ga at 2.9 Å", "NiAl ends, before relaxing and in one cell of its face, in NiAl, NiAl at 2.0 Å"], "other_endings": [], "bonding": "shortest distance across 2.42 Å (Ni–Ga, the film's atom first); contacts within 1.17 times their covalent radii and 0.7 Å of both atoms' shortest: Ni–Ga 6.0 per nm² at 2.42–2.84 Å, Al–Ga 4.0 per nm² at 2.60–2.75 Å, Ni–La 5.0 per nm² at 2.83–3.12 Å, Al–La 7.0 per nm² at 3.16–3.60 Å", "structure": {"cell_A": [[-8.566, 0.0, 0.0], [0.0, -11.597, 0.0], [0.0, 0.0, 38.4]], "symbols": "Ga La Ga Ga La Ga Ga La Ga Ga La Ga Ga La Ga Ga La Ga Ga La Ga Ga La Ga Ga La Ga Ga La Ga Ga La Ga Ga La Ga Ga La Ga Ga La Ga Ga La Ga Ga La Ga Ga La Ga Ga La Ga Ga La Ga Ga La Ga Ni Al Ni Al Ni Al Ni Al Ni Al Ni Al Ni Al Ni Al Ni Al Ni Al Ni Al Ni Al Ni Al Ni Al Ni Al Ni Al Ni Al Ni Al Ni Al Ni Al Ni Al Ni Al Ni Al Ni Al Ni Al Ni Al Ni Al Ni Al Ni Al Ni Al Ni Al Ni Al Ni Al Ni Al Ni Al Ni Al Ni Al Ni Al Ni Al Ni Al Ni Al Ni Al Ni Al Ni Al Ni Al Ni Al Ni Al Ni Al Ni Al Ni Al Ni Al Ni Al Ni Al Ni Al", "substrate_atoms": 60, "positions_from_the_learned_potential_A": [[-4.29, -1.69, 6.96], [-6.43, -3.9, 7.2], [-6.43, -0.6, 7.61], [-4.29, -4.64, 9.46], [-4.28, -1.33, 10.11], [-6.43, -3.83, 10.45], [-6.42, -2.24, 12.37], [-4.28, -4.75, 12.84], [-4.28, -1.45, 13.32], [-6.44, -5.51, 15.09], [-6.44, -2.31, 15.71], [-4.3, -4.94, 16.18], [-4.24, -3.06, 17.76], [-6.48, -5.69, 18.43], [-6.24, -2.4, 19.07], [-0.01, -1.69, 6.96], [-2.15, -3.9, 7.2], [-2.15, -0.6, 7.61], [-0.01, -4.64, 9.46], [-8.56, -1.33, 10.11], [-2.15, -3.83, 10.45], [-2.14, -2.24, 12.37], [-0.0, -4.75, 12.84], [-8.57, -1.45, 13.32], [-2.14, -5.52, 15.1], [-2.1, -2.32, 15.68], [-0.01, -4.88, 16.21], [-8.51, -3.14, 18.08], [-2.23, -5.64, 18.46], [-2.14, -2.25, 18.9], [-2.15, -7.49, 6.96], [-4.29, -9.7, 7.2], [-4.29, -6.4, 7.61], [-2.15, -10.43, 9.46], [-2.14, -7.13, 10.11], [-4.29, -9.63, 10.45], [-4.28, -8.04, 12.37], [-2.14, -10.54, 12.84], [-2.14, -7.25, 13.32], [-4.31, -11.33, 15.09], [-4.27, -8.11, 15.69], [-2.15, -10.68, 16.11], [-2.09, -8.91, 17.83], [-4.34, -11.47, 18.37], [-4.15, -8.28, 19.04], [-6.43, -7.49, 6.96], [-0.0, -9.7, 7.2], [-0.01, -6.4, 7.61], [-6.43, -10.43, 9.46], [-6.42, -7.13, 10.11], [-0.01, -9.63, 10.45], [-0.0, -8.04, 12.37], [-6.42, -10.54, 12.84], [-6.42, -7.25, 13.32], [-0.0, -11.32, 15.09], [-8.55, -8.1, 15.71], [-6.45, -10.71, 16.22], [-6.4, -8.9, 17.96], [-0.08, -11.46, 18.48], [-8.56, -8.08, 18.96], [-0.53, -5.63, 31.28], [-7.67, -7.56, 31.44], [-7.19, -6.28, 29.28], [-1.01, -6.92, 29.32], [-0.53, -5.63, 27.27], [-7.67, -7.57, 27.26], [-7.2, -6.28, 25.21], [-1.01, -6.93, 25.2], [-0.53, -5.62, 23.17], [-7.69, -7.57, 23.19], [-7.2, -6.28, 21.21], [-1.0, -6.91, 21.15], [-1.48, -8.21, 31.28], [-0.06, -10.14, 31.44], [-8.15, -8.85, 29.28], [-1.96, -9.5, 29.32], [-1.48, -8.21, 27.27], [-0.06, -10.14, 27.26], [-8.15, -8.85, 25.24], [-1.96, -9.5, 25.21], [-1.52, -8.24, 23.11], [-0.06, -10.13, 23.22], [-8.15, -8.88, 21.19], [-1.95, -9.51, 20.81], [-5.29, -6.92, 31.28], [-3.86, -8.85, 31.44], [-3.39, -7.57, 29.28], [-5.77, -8.21, 29.32], [-5.29, -6.92, 27.27], [-3.86, -8.85, 27.26], [-3.4, -7.57, 25.22], [-5.77, -8.21, 25.22], [-5.29, -6.92, 23.2], [-3.88, -8.85, 23.16], [-3.38, -7.55, 21.18], [-5.8, -8.19, 21.09], [-2.44, -10.79, 31.28], [-1.01, -1.12, 31.44], [-0.53, -11.43, 29.28], [-2.91, -0.48, 29.32], [-2.44, -10.79, 27.27], [-1.01, -1.12, 27.26], [-0.53, -11.44, 25.23], [-2.92, -0.48, 25.19], [-2.44, -10.77, 23.14], [-1.03, -1.13, 23.2], [-0.51, -11.4, 21.28], [-2.87, -0.48, 21.09], [-6.24, -9.5, 31.28], [-4.81, -11.43, 31.44], [-4.34, -10.14, 29.28], [-6.72, -10.79, 29.32], [-6.24, -9.5, 27.27], [-4.82, -11.43, 27.26], [-4.34, -10.15, 25.19], [-6.71, -10.78, 25.22], [-6.25, -9.49, 23.15], [-4.82, -11.43, 23.12], [-4.33, -10.11, 21.11], [-6.7, -10.78, 21.08], [-3.39, -1.77, 31.28], [-1.96, -3.7, 31.44], [-1.48, -2.41, 29.28], [-3.86, -3.06, 29.32], [-3.39, -1.77, 27.27], [-1.96, -3.7, 27.26], [-1.48, -2.41, 25.24], [-3.86, -3.05, 25.21], [-3.42, -1.77, 23.11], [-1.96, -3.69, 23.21], [-1.48, -2.43, 21.19], [-3.88, -3.08, 20.9], [-7.19, -0.48, 31.28], [-5.77, -2.41, 31.44], [-5.29, -1.12, 29.28], [-7.67, -1.77, 29.32], [-7.19, -0.48, 27.27], [-5.77, -2.41, 27.26], [-5.29, -1.12, 25.19], [-7.67, -1.78, 25.21], [-7.19, -0.47, 23.2], [-5.78, -2.41, 23.15], [-5.31, -1.13, 21.09], [-7.7, -1.74, 21.15], [-4.34, -4.34, 31.28], [-2.91, -6.28, 31.44], [-2.44, -4.99, 29.28], [-4.81, -5.63, 29.32], [-4.34, -4.34, 27.27], [-2.91, -6.28, 27.26], [-2.43, -4.99, 25.23], [-4.81, -5.63, 25.22], [-4.34, -4.32, 23.16], [-2.92, -6.28, 23.2], [-2.42, -4.97, 21.26], [-4.78, -5.64, 21.15], [-8.15, -3.06, 31.28], [-6.72, -4.99, 31.44], [-6.24, -3.7, 29.28], [-0.06, -4.34, 29.32], [-8.15, -3.06, 27.27], [-6.72, -4.99, 27.26], [-6.23, -3.7, 25.21], [-0.05, -4.34, 25.22], [-8.17, -3.07, 23.12], [-6.72, -4.98, 23.18], [-6.25, -3.73, 21.15], [-0.05, -4.35, 20.93]], "relaxed_positions_A": [[-4.29, -1.69, 6.96], [-6.43, -3.9, 7.2], [-6.43, -0.6, 7.61], [-4.29, -4.64, 9.46], [-4.28, -1.33, 10.11], [-6.43, -3.83, 10.45], [-6.42, -2.24, 12.37], [-4.28, -4.75, 12.84], [-4.28, -1.45, 13.32], [-6.44, -5.66, 15.2], [-6.44, -2.36, 15.76], [-4.3, -4.88, 16.13], [-4.26, -3.21, 17.92], [-6.49, -5.8, 18.49], [-6.29, -2.4, 19.08], [-0.01, -1.69, 6.96], [-2.15, -3.9, 7.2], [-2.15, -0.6, 7.61], [-0.01, -4.64, 9.46], [-8.56, -1.33, 10.11], [-2.15, -3.83, 10.45], [-2.14, -2.24, 12.37], [0.0, -4.75, 12.84], [-8.57, -1.45, 13.32], [-2.14, -5.67, 15.22], [-2.12, -2.36, 15.72], [-0.01, -4.82, 16.14], [-8.54, -3.3, 18.17], [-2.21, -5.68, 18.52], [-2.16, -2.25, 18.92], [-2.15, -7.49, 6.96], [-4.29, -9.7, 7.2], [-4.29, -6.4, 7.61], [-2.15, -10.43, 9.46], [-2.14, -7.13, 10.11], [-4.29, -9.63, 10.45], [-4.28, -8.04, 12.37], [-2.14, -10.54, 12.84], [-2.14, -7.25, 13.32], [-4.31, -11.46, 15.19], [-4.28, -8.16, 15.74], [-2.15, -10.66, 16.07], [-2.12, -9.07, 17.93], [-4.33, -11.54, 18.42], [-4.17, -8.25, 19.05], [-6.43, -7.49, 6.96], [-0.0, -9.7, 7.2], [-0.01, -6.4, 7.61], [-6.43, -10.43, 9.46], [-6.42, -7.13, 10.11], [-0.01, -9.63, 10.45], [0.0, -8.04, 12.37], [-6.42, -10.54, 12.84], [-6.42, -7.25, 13.32], [0.0, -11.45, 15.2], [-8.56, -8.15, 15.74], [-6.44, -10.63, 16.16], [-6.44, -9.08, 18.15], [-0.08, -11.55, 18.54], [-8.62, -8.11, 18.96], [-0.49, -5.66, 31.36], [-7.63, -7.59, 31.51], [-7.15, -6.31, 29.35], [-0.96, -6.95, 29.39], [-0.49, -5.66, 27.34], [-7.63, -7.59, 27.33], [-7.14, -6.31, 25.28], [-0.96, -6.96, 25.26], [-0.47, -5.65, 23.21], [-7.64, -7.6, 23.24], [-7.14, -6.3, 21.28], [-0.94, -6.94, 21.18], [-1.44, -8.24, 31.36], [-0.01, -10.17, 31.51], [-8.1, -8.88, 29.35], [-1.92, -9.53, 29.39], [-1.44, -8.24, 27.34], [-0.01, -10.17, 27.33], [-8.09, -8.88, 25.3], [-1.91, -9.53, 25.27], [-1.46, -8.28, 23.15], [0.0, -10.16, 23.27], [-8.09, -8.91, 21.22], [-1.91, -9.54, 20.8], [-5.25, -6.95, 31.36], [-3.82, -8.88, 31.51], [-3.34, -7.59, 29.35], [-5.72, -8.24, 29.39], [-5.25, -6.95, 27.34], [-3.82, -8.88, 27.33], [-3.34, -7.61, 25.29], [-5.72, -8.25, 25.28], [-5.24, -6.96, 23.25], [-3.82, -8.89, 23.2], [-3.33, -7.59, 21.22], [-5.75, -8.22, 21.13], [-2.39, -10.82, 31.36], [-0.96, -1.15, 31.51], [-0.49, -11.46, 29.35], [-2.87, -0.51, 29.39], [-2.39, -10.82, 27.34], [-0.96, -1.15, 27.33], [-0.48, -11.47, 25.29], [-2.86, -0.51, 25.25], [-2.38, -10.8, 23.17], [-0.98, -1.16, 23.25], [-0.46, -11.42, 21.34], [-2.81, -0.53, 21.13], [-6.2, -9.53, 31.36], [-4.77, -11.46, 31.51], [-4.29, -10.17, 29.35], [-6.67, -10.82, 29.39], [-6.2, -9.53, 27.34], [-4.77, -11.46, 27.33], [-4.29, -10.18, 25.25], [-6.66, -10.82, 25.28], [-6.2, -9.53, 23.18], [-4.76, -11.47, 23.16], [-4.26, -10.15, 21.16], [-6.64, -10.81, 21.08], [-3.34, -1.8, 31.36], [-1.91, -3.73, 31.51], [-1.44, -2.44, 29.35], [-3.82, -3.08, 29.39], [-3.34, -1.8, 27.34], [-1.92, -3.73, 27.33], [-1.42, -2.44, 25.31], [-3.81, -3.08, 25.27], [-3.36, -1.82, 23.15], [-1.91, -3.72, 23.26], [-1.44, -2.49, 21.24], [-3.84, -3.12, 20.91], [-7.15, -0.51, 31.36], [-5.72, -2.44, 31.51], [-5.25, -1.15, 29.35], [-7.63, -1.8, 29.39], [-7.15, -0.51, 27.34], [-5.72, -2.44, 27.33], [-5.24, -1.15, 25.26], [-7.62, -1.8, 25.26], [-7.14, -0.5, 23.23], [-5.73, -2.44, 23.19], [-5.27, -1.17, 21.12], [-7.66, -1.78, 21.2], [-4.29, -4.37, 31.36], [-2.87, -6.3, 31.51], [-2.39, -5.02, 29.35], [-4.77, -5.66, 29.39], [-4.29, -4.37, 27.34], [-2.87, -6.31, 27.33], [-2.38, -5.02, 25.28], [-4.76, -5.66, 25.28], [-4.28, -4.34, 23.2], [-2.86, -6.32, 23.25], [-2.37, -5.0, 21.32], [-4.73, -5.67, 21.19], [-8.1, -3.08, 31.36], [-6.67, -5.01, 31.51], [-6.2, -3.73, 29.35], [-0.01, -4.37, 29.39], [-8.1, -3.08, 27.34], [-6.67, -5.02, 27.33], [-6.18, -3.72, 25.27], [0.0, -4.38, 25.28], [-8.12, -3.12, 23.16], [-6.66, -5.01, 23.23], [-6.2, -3.76, 21.2], [0.0, -4.38, 20.91]], "largest_force_eV_per_A": 0.065}, "run_times": ["structure search with the learned potential PET-MAD and D3 (168 atoms): 166 s on 16 vCPUs (AMD EPYC).", "r²SCAN+rVV10 relaxation of a slab in our DFT code, 3 runs (60 to 168 atoms): 110 to 809 s each on 16 vCPUs (Intel Xeon).", "r²SCAN+rVV10 single point of a slab in our DFT code (168 atoms): 197 s on 60 vCPUs (AMD EPYC).", "r²SCAN+rVV10 single point of a slab in our DFT code, 2 runs (60 to 108 atoms): 157 to 174 s each on 16 vCPUs (Intel Xeon)."]}